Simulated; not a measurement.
{"material": "Pb on GaN(000-1)", "family": "contacts to nitride semiconductors", "design": {"semiconductor": "GaN", "face": "(000-1)", "contact": "Pb"}, "name": "Pb on GaN(000-1)", "semiconductor": "GaN", "semiconductor_face": "(000-1)", "contact": "Pb", "contact_structure": "fcc", "contact_space_group": "Fm-3m", "spin": "none, so any magnetic order is left out", "terminating_element": null, "segregated_element": null, "method": "Periodic cells of alternating semiconductor and contact, each with two interfaces and its own orientation of the contact, which takes the strain. The learned potential PET-MAD chose each cell's endings and arrangement. Our DFT code then relaxed all but the semiconductor's middle in r²SCAN (PAW, 480 eV). A barrier joins r²SCAN's Fermi level to the bulk's HSE06 band edges through the electrostatic potential in that middle, with spin–orbit coupling in the valence edge. It is the named face's, and the interface energy is the mean of that face's and the opposite one's. The interface energy is against the bulk semiconductor and the strained contact, whose strain energy is the learned potential's, at the chemical potentials given, which are in the middle of any range that is left free, and against the pure element for any added atoms. That with no reservoir has each cell at the potentials that favour it least, of those that the two crystals allow. A relaxation has settled once its forces are under 0.12 eV/Å and the next step promises under 0.03 eV, or once they are under 0.35 eV/Å and two steps have gained under 0.03 eV.", "check_against_measurements": {"summary": "This method failed its comparison with measurements on such contacts. Against published electron barriers of 13 contacts on GaN and AlN, it was 1.16 eV off (root mean square), though studies of n-type and p-type layers differ by more than that among themselves. Within one study, the difference between two contacts was 1.00 eV off, which is worse than the 0.42 eV of predicting none. AlGaN₂, BN, most compounds and interface energies are unchecked. That comparison came before the search was made to favour stoichiometric faces, and a rerun of most of its cases was still worse than predicting none. The calculated gaps of GaN and AlN are 3.15 and 5.61 eV, against a measured 3.43 (Liu et al., MRS Proceedings) and 6.02 (Physical Review B 82, 075208, 2010). So these values are this method's, and aren't known to be a real contact's.", "properties": {}}, "notes": ["with one cell, the barrier is that of the arrangement found, and another search could give a different one", "on this polar face the barrier is rough, as the potential's slope in the semiconductor's middle is followed in a straight line to the face", "every interface is clean and at 0 K; the search lets the outer 3 to 4 Å of each crystal mix, which for a reactive metal can take up most or all of the contact, as that may be only 11 Å thick", "the search is short and can miss the lowest arrangement, and the barriers have no image lowering or band bending", "the k-mesh is shifted to leave out the zone's centre, so states at a band's very edge aren't sampled; a negative barrier means that the Fermi level lies in the band, and its size is rough", "VASP supplied the band edges' small steps from the k-mesh to the true extrema, and the spin–orbit shift", "in choosing the cells, any more or less N than a stoichiometric face has was priced at whichever end of the semiconductor's range of chemical potentials favours it least", "the search could add or remove outer atoms, so the element that meets the contact needn't be the one that usually ends this face"], "electron_barrier_eV": 1.56, "hole_barrier_eV": 1.6, "hse06_band_gap_eV": 3.15, "interface_energy_J_per_m2": 1.38, "interface_energy_with_no_reservoir_J_per_m2": 1.38, "values_are": "means over the cells", "cells_without_a_result": 0, "barrier_standard_error_eV": 0.27, "barrier_standard_error_is": "from the 0.27 eV by which such a contact's cells usually scatter", "chemical_potentials_against_the_elements_eV": {"Ga": -0.65, "N": -0.65, "Pb": 0.0}, "cells": [{"contact_face": "(111)", "contact_strains_percent": [4.2, 4.2], "area_angstrom2": 35.2, "formula": "Ga36N36Pb16", "electron_barrier_eV": 1.56, "hole_barrier_eV": 1.6, "interface_energy_J_per_m2": 1.38, "rough_electron_barrier_at_the_opposite_face_eV": 0.74, "k_mesh": [6, 6, 1], "largest_force_eV_per_angstrom": 0.078, "relaxation_settled": true, "thickest_mixed_layer_angstrom": 0.0, "contact_atoms": 16, "contact_atoms_over_3.6_angstrom_from_the_semiconductors": 9, "structure_from_the_learned_potential": {"lattice_angstrom": [[6.377, 0.0, 0.0], [3.188, 5.523, 0.0], [-0.25, 0.449, 38.09]], "species": ["Pb", "Pb", "Pb", "Pb", "Pb", "Pb", "Ga", "Ga", "Ga", "Ga", "N", "N", "N", "N", "Ga", "Ga", "Ga", "Ga", "N", "N", "N", "N", "Ga", "Ga", "Ga", "Ga", "N", "N", "N", "N", "Ga", "Ga", "Ga", "Ga", "N", "N", "N", "N", "Ga", "Ga", "Ga", "Ga", "N", "N", "N", "N", "Ga", "Ga", "Ga", "Ga", "N", "N", "N", "N", "Ga", "Ga", "Ga", "Ga", "N", "N", "N", "N", "Ga", "Ga", "Ga", "Ga", "N", "N", "N", "N", "Ga", "Ga", "Ga", "Ga", "N", "N", "N", "N", "Pb", "Pb", "Pb", "Pb", "Pb", "Pb", "Pb", "Pb", "Pb", "Pb"], "cartesian_positions_angstrom": [[7.395, 5.591, -16.063], [4.178, 3.688, -16.073], [7.446, 1.84, -16.067], [8.432, 3.798, -13.377], [5.378, 1.858, -13.394], [5.197, 5.445, -13.362], [9.57, 5.515, -10.736], [4.797, 2.739, -10.688], [7.982, 2.776, -10.688], [6.358, 5.515, -10.688], [4.778, 0.89, -10.065], [3.215, 3.682, -10.06], [1.579, 0.936, -10.061], [6.378, 3.677, -10.054], [3.198, 3.68, -8.079], [4.782, 0.907, -8.081], [1.589, 0.923, -8.079], [6.378, 3.678, -8.075], [6.378, -0.004, -7.47], [4.786, 2.749, -7.472], [3.182, -0.003, -7.473], [7.976, 2.763, -7.472], [0.001, -0.001, -5.497], [1.597, 2.762, -5.498], [3.188, -0.001, -5.498], [4.784, 2.758, -5.498], [4.782, 0.917, -4.881], [6.377, 3.68, -4.882], [1.594, 0.92, -4.881], [3.191, 3.68, -4.881], [4.783, 0.92, -2.917], [6.377, 3.682, -2.917], [1.594, 0.92, -2.917], [3.188, 3.682, -2.917], [0.0, 0.0, -2.277], [1.594, 2.761, -2.277], [3.188, 0.0, -2.277], [4.783, 2.761, -2.277], [0.0, 0.0, -0.32], [1.594, 2.761, -0.32], [3.188, 0.0, -0.32], [4.783, 2.761, -0.32], [4.783, 0.92, 0.32], [6.377, 3.682, 0.32], [1.594, 0.92, 0.32], [3.188, 3.682, 0.32], [4.783, 0.92, 2.277], [6.377, 3.682, 2.277], [1.594, 0.92, 2.277], [3.188, 3.682, 2.277], [0.0, 0.0, 2.917], [1.594, 2.761, 2.917], [3.188, 0.0, 2.917], [4.783, 2.761, 2.917], [0.001, 0.003, 4.869], [1.595, 2.764, 4.87], [3.189, 0.003, 4.87], [4.783, 2.764, 4.869], [4.783, 0.923, 5.506], [6.377, 3.684, 5.506], [1.594, 0.923, 5.506], [3.189, 3.684, 5.505], [3.189, 3.686, 7.46], [4.783, 0.924, 7.46], [6.377, 3.685, 7.46], [1.594, 0.924, 7.46], [6.376, 5.526, 8.093], [1.594, 2.765, 8.093], [4.782, 2.764, 8.095], [6.376, 0.003, 8.095], [1.596, 2.768, 10.049], [3.19, 0.007, 10.049], [6.376, 0.005, 10.053], [4.782, 2.767, 10.053], [6.378, 3.687, 10.667], [1.594, 0.927, 10.668], [4.782, 0.926, 10.675], [3.189, 3.688, 10.675], [6.377, 3.693, 12.998], [1.602, 0.918, 12.999], [4.801, 0.932, 13.019], [3.18, 3.678, 13.021], [7.145, 2.32, 16.545], [3.957, 0.45, 16.538], [3.982, 4.162, 16.545], [6.08, 0.477, 19.151], [2.91, 2.318, 19.128], [6.097, 4.151, 19.179]]}, "structure_relaxed_in_r2scan": {"lattice_angstrom": [[6.377, 0.0, 0.0], [3.188, 5.523, 0.0], [-0.386, -0.024, 37.806]], "species": ["Pb", "Pb", "Pb", "Pb", "Pb", "Pb", "Ga", "Ga", "Ga", "Ga", "N", "N", "N", "N", "Ga", "Ga", "Ga", "Ga", "N", "N", "N", "N", "Ga", "Ga", "Ga", "Ga", "N", "N", "N", "N", "Ga", "Ga", "Ga", "Ga", "N", "N", "N", "N", "Ga", "Ga", "Ga", "Ga", "N", "N", "N", "N", "Ga", "Ga", "Ga", "Ga", "N", "N", "N", "N", "Ga", "Ga", "Ga", "Ga", "N", "N", "N", "N", "Ga", "Ga", "Ga", "Ga", "N", "N", "N", "N", "Ga", "Ga", "Ga", "Ga", "N", "N", "N", "N", "Pb", "Pb", "Pb", "Pb", "Pb", "Pb", "Pb", "Pb", "Pb", "Pb"], "cartesian_positions_angstrom": [[8.113, 5.887, -15.886], [4.7, 3.666, -15.901], [8.262, 1.541, -15.879], [9.003, 3.994, -13.302], [6.074, 2.014, -13.227], [6.043, 5.345, -13.467], [9.508, 5.507, -10.762], [4.744, 2.755, -10.728], [7.914, 2.767, -10.756], [6.318, 5.512, -10.672], [4.729, 0.907, -10.063], [3.151, 3.664, -10.052], [1.529, 0.922, -10.076], [6.331, 3.677, -10.037], [3.158, 3.67, -8.097], [4.747, 0.911, -8.098], [1.551, 0.918, -8.105], [6.343, 3.672, -8.085], [6.342, -0.01, -7.468], [4.751, 2.75, -7.46], [3.148, -0.003, -7.468], [7.939, 2.754, -7.461], [-0.017, -0.003, -5.508], [1.579, 2.758, -5.505], [3.169, -0.001, -5.508], [4.766, 2.757, -5.504], [4.767, 0.917, -4.874], [6.362, 3.68, -4.875], [1.577, 0.918, -4.874], [3.174, 3.68, -4.874], [4.783, 0.92, -2.917], [6.377, 3.682, -2.917], [1.594, 0.92, -2.917], [3.188, 3.682, -2.917], [0.0, 0.0, -2.277], [1.594, 2.761, -2.277], [3.188, 0.0, -2.277], [4.783, 2.761, -2.277], [0.0, 0.0, -0.32], [1.594, 2.761, -0.32], [3.188, 0.0, -0.32], [4.783, 2.761, -0.32], [4.783, 0.92, 0.32], [6.377, 3.682, 0.32], [1.594, 0.92, 0.32], [3.188, 3.682, 0.32], [4.783, 0.92, 2.277], [6.377, 3.682, 2.277], [1.594, 0.92, 2.277], [3.188, 3.682, 2.277], [0.0, 0.0, 2.917], [1.594, 2.761, 2.917], [3.188, 0.0, 2.917], [4.783, 2.761, 2.917], [0.003, -0.0, 4.874], [1.597, 2.761, 4.874], [3.191, 0.0, 4.874], [4.785, 2.761, 4.874], [4.786, 0.921, 5.506], [6.38, 3.682, 5.505], [1.597, 0.92, 5.506], [3.191, 3.681, 5.506], [3.188, 3.678, 7.464], [4.784, 0.918, 7.463], [6.377, 3.679, 7.463], [1.596, 0.917, 7.464], [6.379, 5.519, 8.092], [1.593, 2.757, 8.095], [4.782, 2.759, 8.094], [6.377, -0.004, 8.093], [1.596, 2.756, 10.057], [3.197, -0.001, 10.055], [6.387, 0.001, 10.054], [4.792, 2.762, 10.056], [6.384, 3.682, 10.682], [1.604, 0.917, 10.675], [4.792, 0.922, 10.676], [3.192, 3.68, 10.676], [6.348, 3.724, 13.024], [1.633, 0.854, 13.019], [4.835, 0.921, 13.01], [3.16, 3.649, 12.992], [7.073, 2.28, 16.402], [3.858, 0.949, 16.549], [4.272, 4.247, 16.41], [6.228, 0.36, 18.955], [2.739, 2.711, 18.961], [6.247, 4.257, 18.986]]}}], "run_times": ["structure search with the learned potential PET-MAD (88 atoms): 269 s on 16 vCPUs (Intel Xeon).", "r²SCAN relaxation in our DFT code (88 atoms): 374 s on 16 vCPUs (Intel Xeon).", "r²SCAN single point in our DFT code (88 atoms): 1,237 s on 16 vCPUs (Intel Xeon)."]}